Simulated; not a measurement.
{"formula": "Ba2Au3In4Sb", "space_group": "P-4m2", "property": "optical response and colour of a metal", "method": {"name": "r²SCAN", "program": "dft", "known_error": "In our tests on 21 metals, its reflectance near 633 nm missed the measured one by 4 percentage points in the median, but by 19 to 28 in copper, TiN and AuAl₂, and in an earlier test by 38 in VN."}, "notes": ["The spectrum is that of independent particles, without local fields or spin–orbit coupling. The free electrons' damping isn't calculated, but taken as 0.1 eV. The transitions between bands are smeared by 0.1 eV, and their lifetimes, which would smooth peaks and dips, are left out.", "A reflectance is a flat surface's at normal incidence, and the colour is that of its mirror reflection in daylight. They and ε are means over polarisations. The film is free-standing and has that mean ε, and the sunlight is AM1.5G. The sphere is far smaller than the wavelength, and a value for a range is a mean over photon energy. The dip is the lowest clear local minimum from 390 to 750 nm, and its place is only rough.", "r²SCAN puts the filled d bands of Au too high, so any transitions from them begin too low, in a true metal by some tenths of an eV.", "The lowest plasmon is taken as the first energy at which ε₁ rises through zero with an ε₂ under 2, or under 5 if that zero is sharp. The strongest peak of energy loss can lie far higher. Over 8 eV ε₁ often grazes zero, so the plasmon can be many eV wide, and another zero could have counted. Its energy hasn't been tested against measurement."], "structure": {"cell": {"a": 4.894, "c": 11.461}, "sites": [["Ba", "2g", 0, 0.5, 0.2491], ["Au", "1a", 0, 0, 0], ["Au", "2g", 0, 0.5, 0.6227], ["In", "1c", 0.5, 0.5, 0.5], ["In", "1d", 0, 0, 0.5], ["In", "2g", 0, 0.5, 0.8611], ["Sb", "1b", 0.5, 0.5, 0]], "relaxed_in": "r²SCAN", "starting_structure": "a calculated one from the Alexandria database"}, "values": {"unscreened_plasma_energy_of_free_electrons_eV": 3.17, "least_unscreened_plasma_energy_over_polarisations_eV": 1.56, "polarisation_of_plasmon_and_onset": "across c", "lowest_plasmon_eV": 10.37, "interband_onset_eV": null, "reflectance_percent": {"450 nm": 55, "550 nm": 54, "633 nm": 55, "650 nm": 55}, "permittivity_at_633_nm": {"ε1": -2.8, "ε2": 18}, "dip_in_reflectance": {"wavelength_nm": 520, "reflectance_percent": 51}, "interband_ε2": {"0.5 eV": 64, "0.75 eV": 64, "1 eV": 44, "1.25 eV": 31, "1.5 eV": 22, "2 eV": 18, "3 eV": 12, "5 eV": 5.7}, "plasmonic_quality_−ε1/ε2_at_633_nm": 0.16, "colour_CIELAB": {"L*": 79, "a*": 3, "b*": 0, "C*": 3}, "sunlight_absorbed_by_an_opaque_piece_percent": 39, "daylight_through_a_10_nm_film_percent": 27, "width_of_hyperbolic_range_eV": 0.0, "absorption_of_a_small_sphere_in_water_um2_per_um3": {"400 to 700 nm": 18, "700 to 1350 nm": 5.5}, "mean_interband_ε2_from_800_to_2500_nm": 44}, "ground_state": {"method": "r²SCAN", "program": "dft", "energy_above_hull_meV_per_atom": 77, "magnetic_order": "none"}, "notes_on_the_results": {"notes": ["The free electrons' plasma energy is 3.17 eV (3.7 across c and 1.6 along c). The plasmon is given for light polarised across c, where the crystal conducts best. With the transitions between bands, the lowest plasmon lies at 10.37 eV, where that polarisation's ε₁ rises through zero and ε₂, with the free electrons' part, is 0.97.", "For light polarised across c, the ε₂ of the transitions between bands is already over 1 at 0.3 eV, the lowest energy that is looked at, so no onset is given. A clear window, in which it stays under 1 just above the plasmon, is looked for only where the plasmon lies under 5 eV.", "At 633 nm, by axis, ε is −6.0 + 19i across c and 3.5 + 15i along c. Depending on the polarisation, it reflects 60% across c and 46% along c, a contrast of 14 points.", "The absorption of a small sphere of it in water has no strong, clear peak between 0.5 and 5 eV, but rises to 86 μm² per μm³ by 5 eV. The sphere's plasmon needs ε₁ near −3.5 and a small ε₂.", "From 1.77 eV to 2.43 eV, ε₁ is negative for one polarisation and positive for another, and that is the widest of several such stretches. But to count as hyperbolic it has to be larger in size than ε₂ in both, and no such range is 0.05 eV wide. Within that stretch it comes nearest at 1.96 eV, where ε is −6.0 + 19i across c and 3.5 + 15i along c."]}, "run_times": {"this_property": ["r²SCAN single point with independent-particle optics (10 atoms, 256 k-points, 128-point k-mesh for the optics, 160 bands, k·p interpolation between the k-points): 2.2 min on 4 vCPUs (AMD EPYC)."]}}